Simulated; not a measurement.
{"formula": "Pt9InSb2", "space_group": "P4/mmm", "property": "electric field gradients and quadrupole couplings", "method": {"name": "r²SCAN", "program": "dft", "known_error": "These runs use's own PAW data, which differ from the ground state's."}, "notes": ["The gradients are for atoms at rest. Vzz is the tensor's principal value of largest size. A coupling is the size of eQVzz/h, for the isotope's tabulated quadrupole moment Q (Stone, IAEA, INDC(NDS)-0833, 2021). A site's number counts its element's sites in the structure's order.", "Spin–orbit coupling is left out, which can move the gradients at and beside Pt, In and Sb. In our tests it moved some heavy elements' by next to nothing, and Bi's in Bi₂Se₃ by over half."], "caution": "Some of these results are doubtful; see the notes after them.", "structure": {"cell": {"a": 4.041, "c": 12.102}, "sites": [["Pt", "1a", 0, 0, 0], ["Pt", "2e", 0, 0.5, 0.5], ["Pt", "2g", 0, 0, 0.3365], ["Pt", "4i", 0, 0.5, 0.1671], ["In", "1c", 0.5, 0.5, 0], ["Sb", "2h", 0.5, 0.5, 0.3271]], "relaxed_in": "r²SCAN", "starting_structure": "a calculated one from the Alexandria database"}, "values": {"sites": {"Pt1": {"Vzz_1e21_V_per_m2": -11.6, "asymmetry": 0.0, "Vzz_axis": "along c"}, "Pt2": {"Vzz_1e21_V_per_m2": -20.3, "asymmetry": 0.04, "Vzz_axis": "at right angles to c"}, "Pt3": {"Vzz_1e21_V_per_m2": -21.3, "asymmetry": 0.0, "Vzz_axis": "along c"}, "Pt4": {"Vzz_1e21_V_per_m2": -17.3, "asymmetry": 0.08, "Vzz_axis": "at right angles to c"}, "In": {"Vzz_1e21_V_per_m2": 0.58, "asymmetry": 0.0, "isotope": "115In", "quadrupole_coupling_size_MHz": 10.8, "highest_NQR_line_MHz": 1.81}, "Sb": {"Vzz_1e21_V_per_m2": 0.94, "asymmetry": 0.0, "isotope": "121Sb", "quadrupole_coupling_size_MHz": 12.4, "highest_NQR_line_MHz": 3.71}}}, "ground_state": {"method": "r²SCAN", "program": "dft", "energy_above_hull_meV_per_atom": 73, "magnetic_order": "none"}, "notes_on_the_results": {"notes": ["By Löwdin's projections in the DFT code, Pt2's d orbitals hold 9.11 electrons, and dxy + dx²−y² − (dxz + dyz)/2 − dz² is 0.00, with z along the axis of Vzz; Pt3's d orbitals hold 9.11 electrons, and dxy + dx²−y² − (dxz + dyz)/2 − dz² is −0.02, with z along the axis of Vzz; Pt4's d orbitals hold 9.09 electrons, and dxy + dx²−y² − (dxz + dyz)/2 − dz² is −0.02, with z along the axis of Vzz. These counts move charge from anions to cations, so they compare only between sites with like neighbours, and to about 0.03 electron. A positive imbalance makes Vzz more positive, but uneven p orbitals, which aren't counted, often outweigh it.", "The gradient at Pt1, Pt2, Pt3 and Pt4 is what is left of large parts that cancel.", "At In and Sb, a coarser mesh of k-points may change the gradient by up to a quarter, or by 0.04 × 10²¹ V/m² where it is small.", "We haven't compared a gradient at Pt1, Pt2, Pt3 and Pt4 with measurement, so the known error doesn't cover it."]}, "run_times": {"this_property": ["r²SCAN single point with electric field gradients (12 atoms, 968 k-points): 1.7 min on 4 vCPUs (Intel Xeon).", "r²SCAN single point with electric field gradients on a coarser k-mesh as a check (12 atoms, 432 k-points): 68 s on 4 vCPUs (Intel Xeon).", "r²SCAN single point (12 atoms, 432 k-points): 40 s on 4 vCPUs (Intel Xeon).", "Together these used 14 vCPU-minutes."]}}